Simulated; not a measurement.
{"material": "amorphous Si₆₆Ge₃₄ oxide", "family": "silicate glasses and oxynitrides", "design": {"base": "Si", "second": "Ge", "second_percent": 34, "third": null, "third_percent": 0, "fourth": null, "fourth_percent": 0, "nitrogen": 0}, "nominal_atomic_percent": {"Ge": 11.33, "O": 66.67, "Si": 22.0}, "method": "The learned potential PET-MAD-S 1.6 cooled 6 melts of about 100 atoms (starting temperature 4200 to 4400 K) at 92 to 96 K/ps, with its pressure corrected to DFT's, to 45% of their starting temperature, and then to 300 K in a few ps. r²SCAN+rVV10 then relaxed each glass's atoms and volume at 0 K. Springs kept the hot anions from pairing. So fast a quench leaves more disorder than a real glass has, and the composition may really crystallise or unmix. VASP then calculated the cells in r²SCAN+rVV10 at one k-point, without spin. A cell counts as relaxed if no force is over 0.15 eV/Å. A learned potential proposes how the ions follow a strain or a field, and directions in which it slides are pinned. That can leave one cell's modulus a fifth too high. The moduli are Voigt's averages, an upper bound. Neighbours are counted within 1.32 times the cation's usual distance to its three nearest anions, and their means are over the cations. The mean bond length averages each kind of bond's median. The formation energy is from the elements' crystals and molecules, whose runs had their own cutoff and k-meshes, with no correction. The electrons' responses are plain r²SCAN's. The spectrum is of independent electrons on a finer mesh, with the empty bands raised by HSE06's shift. Tauc's line is fitted where α is 30,000 to 200,000 per cm, and no gap is given where it ends well below the cells' lowest transitions. The index is at 633 nm, from ε∞ in a finite field, with that spectrum's dispersion.", "check_against_measurements": {"summary": "Against measurements on dense films and bulk glasses of oxides and oxynitrides, this method's mean error, and its root-mean-square error in a change, were: density 1% low and 5% (45 cases); Young's modulus 18% low and 21% (29 cases); index 1% high and 3% (34 cases); dielectric constant κ 3% low and 37% (76 cases); Tauc gap 13% low and 23% (31 cases, and 1 with no value). Over amorphous materials of all sorts, they were 1% high and 2% for 50 bond lengths, and 1% high and 13% for 53 coordination numbers. No formation energy or thermal conductivity was compared.", "properties": {"density": {"bar": "met", "least_change_taken_as_resolved": "12%"}, "Young's modulus": {"bar": "missed, with an error in a change of 21% (23% among films), against a bar of 11% and 64% for predicting no change", "least_change_taken_as_resolved": "26%"}, "refractive index": {"bar": "missed, with an error in a change of 4.1% among films, against a bar of 3.5% and 19% for predicting no change", "least_change_taken_as_resolved": "7%"}, "dielectric constant κ": {"bar": "missed, with an error in a change of 37% (45% among films), against a bar of 15% and 90% for predicting no change", "least_change_taken_as_resolved": "57%"}, "Tauc gap": {"bar": "missed, with an error in a change of 23%, against a bar of 9% and 39% for predicting no change", "least_change_taken_as_resolved": "26%"}, "mean bond length": {"bar": "missed, with an error in a change of 2.7% among films, against a bar of 2% and 22% for predicting no change", "least_change_taken_as_resolved": "4%"}, "mean coordination number": {"bar": "missed, with an error in a change of 13% (15% among films), against a bar of 10% and 69% for predicting no change", "least_change_taken_as_resolved": "17%"}}}, "density_g_per_cm3": {"mean": 2.751, "standard_error": 0.016, "cells": 6}, "youngs_modulus_gpa": {"mean": 60.867, "standard_error": 1.981, "cells": 6}, "refractive_index": {"mean": 1.527, "standard_error": 0.002, "cells": 4}, "static_dielectric_constant": {"mean": 4.477, "standard_error": 0.042, "cells": 4}, "tauc_gap_ev": {"mean": 5.375, "standard_error": 0.519, "cells": 4}, "mean_coordination": {"mean": 4.005, "standard_error": 0.009, "cells": 6}, "mean_bond_length_angstrom": {"mean": 1.664, "standard_error": 0.001, "cells": 6}, "formation_energy_ev_per_atom": {"mean": -2.535, "standard_error": 0.007, "cells": 6}, "reuss_lower_bound_on_youngs_modulus_gpa": 54.488, "neighbours": {"Ge": {"O": {"number": 4.029, "median_distance_angstrom": 1.746}}, "O": {"Ge": {"number": 0.685, "median_distance_angstrom": 1.746}, "Si": {"number": 1.318, "median_distance_angstrom": 1.621}}, "Si": {"O": {"number": 3.992, "median_distance_angstrom": 1.621}}}, "spectrum": {"note": "Near and below the gap it includes the defect states that so fast a quench leaves.", "photon_energy_ev": [4.4, 4.9, 5.4, 5.9, 6.4, 6.9, 7.4, 7.9, 8.4], "epsilon_2": [0.0, 0.007, 0.026, 0.036, 0.132, 0.263, 0.45, 0.646, 0.744]}, "notes_on_the_results": {"remarks": ["HSE06's highest filled and lowest empty levels at Γ, which may be a defect's, lie 3.30, 4.69, 4.88, 6.22 eV apart in the cells. It puts the six levels on each side of the gap 1.33 eV further apart, on average, than r²SCAN does.", "Tauc's line is fitted to the cells' mean r²SCAN spectrum of independent electrons, raised by that much, where α is 30,000 to 200,000 cm⁻¹. α first reaches 10,000 cm⁻¹ at 6.05 eV and 100,000 cm⁻¹ at 7.45 eV.", "The cells' own indices are 1.525, 1.530, 1.524, 1.530, and those cells' mean density is 2.771 g/cm³."]}, "run_times": ["melt and quench on the learned potential PET-MAD-S 1.6 (with VASP's single points, to correct its pressure), 3 runs (99 atoms): 7,002 to 11,638 s each on 4 vCPUs (AMD EPYC).", "r²SCAN+rVV10 relaxation in VASP, 6 runs (99 to 102 atoms): 489 to 2,331 s each on 16 vCPUs (AMD EPYC, Intel Xeon).", "r²SCAN response to a field in VASP, 4 runs (99 to 102 atoms): 1,386 to 2,707 s each on 16 vCPUs (AMD EPYC, Intel Xeon).", "r²SCAN response to a field in VASP (again, by damped steps, as the Born charges had missed their sum rule), 4 runs (99 to 102 atoms): 1,518 to 4,916 s each on 16 vCPUs (AMD EPYC, Intel Xeon).", "r²SCAN+rVV10 force constants in VASP, 4 runs (99 to 102 atoms): 758 to 1,797 s each on 16 vCPUs (AMD EPYC).", "r²SCAN+rVV10 elastic constants in VASP, 6 runs (99 to 102 atoms): 1,521 to 2,705 s each on 16 vCPUs (AMD EPYC, Intel Xeon).", "HSE06 levels in VASP, 4 runs (99 to 102 atoms): 212 to 267 s each on 16 vCPUs (AMD EPYC, Intel Xeon).", "r²SCAN optical spectrum in VASP, 4 runs (99 to 102 atoms): 696 to 965 s each on 16 vCPUs (AMD EPYC, Intel Xeon).", "melt and quench on the learned potential PET-MAD-S 1.6, 3 runs (99 to 102 atoms): 4,370 to 5,298 s each on 4 vCPUs (Intel Xeon)."]}